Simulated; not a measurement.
{"formula": "Pd17In4Se4", "space_group": "I4/m", "property": "electric field gradients and quadrupole couplings", "method": {"name": "r²SCAN", "program": "dft", "known_error": "In our tests on 74 crystals, 83 quadrupole couplings of various elements lay typically 10% from the measured ones, and within 25% four times in five, though small ones can be far off."}, "notes": ["The gradients are for atoms at rest. Vzz is the tensor's principal value of largest size. A coupling is the size of eQVzz/h, for the isotope's tabulated quadrupole moment Q (Stone, IAEA, INDC(NDS)-0833, 2021). A site's number counts its element's sites in the structure's order.", "Spin–orbit coupling is left out, which can move the gradients at and beside In. In our tests it moved some heavy elements' by next to nothing, and Bi's in Bi₂Se₃ by over half."], "caution": "Some of these results are doubtful; see the notes after them.", "structure": {"cell": {"a": 14.503, "c": 3.989}, "sites": [["Pd", "2a", 0, 0, 0], ["Pd", "8h", 0.047, 0.2695, 0], ["Pd", "8h", 0.1974, 0.4108, 0], ["Pd", "8h", 0.2524, 0.6857, 0], ["Pd", "8h", 0.3644, 0.5212, 0], ["In", "8h", 0.1137, 0.838, 0], ["Se", "8h", 0.1261, 0.5749, 0]], "relaxed_in": "r²SCAN", "starting_structure": "a calculated one from the Materials Project"}, "values": {"sites": {"Pd1": {"Vzz_1e21_V_per_m2": null}, "Pd2": {"Vzz_1e21_V_per_m2": null}, "Pd3": {"Vzz_1e21_V_per_m2": null}, "Pd4": {"Vzz_1e21_V_per_m2": null}, "Pd5": {"Vzz_1e21_V_per_m2": null}, "In": {"Vzz_1e21_V_per_m2": 3.59, "asymmetry": 0.72, "Vzz_axis": "at right angles to c", "isotope": "115In", "quadrupole_coupling_size_MHz": 67.0, "highest_NQR_line_MHz": 10.7}, "Se": {"Vzz_1e21_V_per_m2": -11.3, "asymmetry": 0.06}}}, "ground_state": {"method": "r²SCAN", "program": "dft", "energy_above_hull_meV_per_atom": 21, "magnetic_order": "none"}, "notes_on_the_results": {"notes": ["In 10²¹ V/m², Vzz comes out as −6.55 (asymmetry 0.00) at Pd1, +2.37 (asymmetry 0.78) at Pd2, −4.68 (asymmetry 0.01) at Pd3, +3.0 (asymmetry 0.30) at Pd4 and −4.95 (asymmetry 0.02) at Pd5. That isn't given as a value, since it's what is left of large parts that cancel, on which our codes have disagreed.", "By Löwdin's projections, In's p orbital along the axis of Vzz holds 0.66 electrons, and the two across it 0.69 each on average. These counts move charge from anions to cations, so they compare only between sites with like neighbours, and to about 0.03 electron. In our tests an imbalance of under 0.2 electron followed the gradient poorly.", "At Se, a coarser mesh of k-points may change the gradient by up to a quarter, or by 0.04 × 10²¹ V/m² where it is small."]}, "run_times": {"this_property": ["r²SCAN single point with electric field gradients, 2 runs (25 atoms): 14 s (135 k-points) and 33 s (324 k-points) on 16 vCPUs (AMD EPYC).", "r²SCAN single point (25 atoms, 324 k-points): 44 s on 16 vCPUs (AMD EPYC).", "Together these used 24 vCPU-minutes."]}}